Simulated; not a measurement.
{"formula": "AcMgPuO6", "space_group": "P312", "property": "effective masses", "method": {"name": "r²SCAN without spin–orbit coupling or phonons, as the bare bands' conductivity masses, averaged over each edge's carriers at 300 K", "program": "The DFT code and BoltzTraP2 26.3.1", "known_error": "We have no test on magnets or on bands as narrow as its electrons', whose masses depend strongly on the functional, and whose real carriers often hop as small polarons."}, "notes": ["A carrier's mass is the harmonic mean over directions.", "The distance to the next band is the least at one k-point, among the states within 0.1 eV of the edge.", "A density-of-states mass is that of one band with both spins which would hold as many carriers.", "The moments are held in their order, which a real crystal may have lost at 300 K. Another order, even of nearly the same energy, can halve or double a heavy mass.", "In reality an actinide's 5f bands are much changed by spin–orbit coupling and by correlation, which are left out, so the figures for any edge that is made of them are only a rough guide.", "The remaining notes are on the crystal's structure and ground state.", "A partly filled 5f shell has several states in r²SCAN, and a calculation can end in one that is up to 0.1 eV per atom above the lowest, with another gap and another ranking of the magnetic orders.", "r²SCAN puts the filled 5f levels of plutonium too high and the empty ones too low, so the real gap may be much wider than r²SCAN's, as it was by 1.5 to 2 eV in our tests of three dioxides.", "With spin–orbit coupling a gap in r²SCAN is usually too narrow, so it needn't be nearer the real one than the gap without.", "r²SCAN can choose the wrong magnetic order, or give one to a crystal that really has none."], "caution": "The crystal's structure or ground state is in some doubt; see the notes after the results.", "structure": {"cell": {"a": 5.389, "c": 5.377}, "sites": [["Mg", "1a", 0, 0, 0], ["Ac", "1d", "1/3", "2/3", 0.5], ["Pu", "1e", "2/3", "1/3", 0], ["O", "6l", 0.3466, 0.0401, 0.2077]], "relaxed_in": "r²SCAN", "starting_structure": "a calculated one from the Alexandria database"}, "values": {"electron_mass_mₑ": 12, "electron_masses_by_direction_mₑ": {"in the ab plane": 17, "along c": 7.4}, "electron_density_of_states_mass_mₑ": 6.6, "effective_density_of_conduction_states_at_300_K_per_cm3": 4.2e+20, "conduction_bottom_at": "Γ", "distance_to_the_next_conduction_band_of_its_spin_eV": 0.01, "distance_to_the_conduction_bottom_of_the_other_spin_eV": 0.17, "hole_mass_mₑ": 2.0, "hole_masses_by_direction_mₑ": {"in the ab plane": 4.2, "along c": 0.99}, "hole_density_of_states_mass_mₑ": 2.2, "effective_density_of_valence_states_at_300_K_per_cm3": 8.2e+19, "valence_top_at": "Γ", "distance_to_the_next_valence_band_of_its_spin_eV": 0.44, "distance_to_the_valence_top_of_the_other_spin_eV": 0.0}, "ground_state": {"method": "r²SCAN", "program": "dft", "energy_above_hull_meV_per_atom": 4, "magnetic_order": "ferromagnetic", "kind_of_order_is_decided_in_this_method": false}, "notes_on_the_results": {"notes": ["The remaining notes are on the crystal's structure and ground state.", "The ground state's moments on plutonium are the spins alone, without the orbital moments that spin–orbit coupling brings. The real moments on plutonium, and their order, may be quite different, or they may vanish.", "The magnetic order is undecided, since the lowest states are too close to rank with confidence.", "The gap depends on the order: in r²SCAN and on the same k-points, another state, with opposed spins and no net moment, has a gap that is 0.06 eV wider."]}, "run_times": {"this_property": ["r²SCAN single point with band energies, 5 runs (9 atoms, 392 k-points, spin-polarised): from 21 s (bands at 71 k-points) to 42 s (bands at 320 k-points) on 16 vCPUs (AMD EPYC), summing to 2.4 min.", "BoltzTraP2, band interpolation and Boltzmann transport (9 atoms, 12 bands, 256 irreducible k-points): 12 s on 4 vCPUs (Intel Xeon).", "Together these used 39 vCPU-minutes."]}}